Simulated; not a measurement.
{"material": "amorphous Sn₆₃Zn₃₇ oxide", "family": "amorphous oxide semiconductors", "design": {"base": "Zn", "second": "Sn", "second_percent": 63, "third": null, "third_percent": 0, "fourth": null, "fourth_percent": 0}, "nominal_atomic_percent": {"O": 61.98, "Sn": 23.95, "Zn": 14.07}, "method": "One cell of this glass, which learned potentials quenched from the melt and DFT then relaxed. One cell's values scatter about the glass's. Springs kept the hot anions from pairing. So fast a quench leaves more disorder than a real glass has, and the composition may really crystallise or unmix. VASP then calculated the cells in r²SCAN+rVV10 at one k-point, without spin. A cell counts as relaxed if no force is over 0.15 eV/Å. A learned potential proposes how the ions follow a strain or a field, and directions in which it slides are pinned. That can leave one cell's modulus a fifth too high. The moduli are Voigt's averages, an upper bound. Neighbours are counted within 1.32 times the cation's usual distance to its three nearest anions, and their means are over the cations. The mean bond length averages each kind of bond's median. The formation energy is from the elements' crystals and molecules, whose runs had their own cutoff and k-meshes, with no correction. The electrons' responses are plain r²SCAN's. ε∞ is from our DFT code, by perturbation theory on a 3×3×3 mesh, with the cells as VASP had relaxed them. The ions' part of κ is VASP's, with Born charges from a finite field at one k-point. The spectrum is VASP's, of independent electrons on a 3×3×3 mesh, with the empty bands raised by HSE06's shift. Tauc's line is fitted where α is 30,000 to 200,000 per cm, and no gap is given where it ends well below the cells' lowest transitions. The index is at 633 nm, from our DFT code's ε∞, with that spectrum's dispersion.", "check_against_measurements": {"summary": "Against measurements on dense films and bulk glasses of oxides and oxynitrides, this method's mean error, and its root-mean-square error in a change, were: density 1% low and 5% (45 cases); Young's modulus 18% low and 21% (29 cases); index 1% high and 3% (34 cases); dielectric constant κ 3% low and 37% (76 cases); Tauc gap 13% low and 23% (31 cases, and 1 with no value). Over amorphous materials of all sorts, they were 1% high and 2% for 50 bond lengths, and 1% high and 13% for 53 coordination numbers. No formation energy or thermal conductivity was compared. Those cases had ε∞ from VASP's finite field at one k-point, so the index and κ with our DFT code's ε∞ haven't been compared with measurements.", "properties": {"density": {"bar": "met", "least_change_taken_as_resolved": "12%"}, "Young's modulus": {"bar": "missed, with an error in a change of 21% (23% among films), against a bar of 11% and 64% for predicting no change", "least_change_taken_as_resolved": "26%"}, "refractive index": {"bar": "missed, with an error in a change of 4.1% among films, against a bar of 3.5% and 19% for predicting no change", "least_change_taken_as_resolved": "7%"}, "dielectric constant κ": {"bar": "missed, with an error in a change of 37% (45% among films), against a bar of 15% and 90% for predicting no change", "least_change_taken_as_resolved": "57%"}, "mean bond length": {"bar": "missed, with an error in a change of 2.7% among films, against a bar of 2% and 22% for predicting no change", "least_change_taken_as_resolved": "4%"}, "mean coordination number": {"bar": "missed, with an error in a change of 13% (15% among films), against a bar of 10% and 69% for predicting no change", "least_change_taken_as_resolved": "17%"}}}, "atoms_in_the_cell": {"O": 62, "Sn": 24, "Zn": 14}, "density_g_per_cm3": 6.39, "youngs_modulus_gpa": 119.183, "mean_coordination": 5.421, "mean_bond_length_angstrom": 2.051, "formation_energy_ev_per_atom": -1.707, "static_dielectric_constant": 14.008, "refractive_index": 2.167, "bulk_modulus_gpa": 99.675, "shear_modulus_gpa": 45.814, "electronic_dielectric_constant": 4.404, "hse06_gap_between_levels_at_gamma_ev": 1.822, "failures": [], "structure_from_the_learned_potential": {"cubic_cell_side_angstrom": 10.779, "positions_angstrom": {"O": [[0.091, 0.345, 4.214], [5.0, 9.031, 5.177], [3.322, 9.455, 0.382], [1.415, 3.717, 9.293], [0.528, 3.762, 1.536], [4.773, 10.435, 7.783], [0.185, 1.943, 7.582], [7.631, 9.955, 4.304], [2.453, 5.692, 7.238], [4.849, 7.411, 10.143], [7.375, 7.115, 4.304], [8.185, 3.932, 5.007], [8.196, 3.694, 1.404], [2.285, 3.202, 5.936], [5.781, 4.107, 3.351], [2.899, 0.687, 5.665], [7.843, 1.36, 10.308], [5.246, 6.684, 7.519], [9.712, 5.364, 3.293], [2.192, 1.364, 2.612], [6.169, 9.329, 2.199], [9.936, 9.907, 6.099], [8.562, 10.113, 1.42], [4.991, 3.944, 6.22], [5.026, 0.553, 10.649], [2.127, 6.696, 10.079], [8.518, 7.394, 8.921], [8.896, 3.413, 8.956], [7.221, 5.279, 9.537], [1.744, 10.515, 8.467], [4.376, 4.757, 9.014], [1.53, 5.973, 4.824], [1.655, 8.529, 3.228], [5.631, 1.093, 2.284], [10.764, 1.308, 10.379], [3.223, 4.398, 0.605], [1.278, 6.215, 1.747], [3.849, 10.05, 3.199], [0.266, 3.153, 4.144], [9.328, 10.27, 8.909], [2.721, 1.708, 0.116], [10.227, 5.14, 7.073], [5.7, 1.239, 5.384], [9.876, 8.381, 3.103], [6.091, 2.926, 8.76], [5.591, 3.426, 0.655], [3.413, 2.081, 8.382], [4.051, 6.844, 2.358], [9.91, 7.392, 5.665], [10.092, 5.563, 10.504], [0.533, 9.085, 0.289], [7.833, 7.08, 1.267], [8.144, 1.153, 6.819], [0.255, 7.956, 7.966], [8.149, 1.729, 3.592], [7.265, 8.963, 6.906], [2.973, 4.234, 3.523], [2.114, 8.665, 5.69], [6.646, 9.344, 9.994], [3.205, 8.497, 8.398], [7.461, 5.876, 6.738], [4.398, 6.576, 4.99]], "Sn": [[3.457, 8.112, 3.982], [3.616, 0.364, 1.478], [9.206, 8.729, 7.601], [8.94, 0.564, 5.005], [1.248, 5.001, 0.066], [0.964, 4.879, 3.231], [8.797, 5.795, 5.132], [5.708, 10.565, 3.893], [3.581, 6.536, 8.695], [4.681, 9.464, 9.606], [7.937, 8.487, 2.702], [9.169, 5.519, 8.736], [4.376, 4.821, 2.187], [6.838, 10.731, 0.674], [7.386, 3.338, 10.351], [1.556, 1.612, 9.093], [9.246, 1.452, 8.569], [0.26, 8.946, 4.652], [6.033, 4.783, 7.837], [1.596, 1.721, 4.524], [3.249, 4.978, 5.48], [6.191, 7.519, 5.938], [4.208, 2.998, 9.994], [2.94, 9.957, 6.981]], "Zn": [[6.486, 0.044, 6.942], [0.47, 7.965, 1.74], [6.447, 3.137, 5.02], [6.985, 7.382, 10.284], [9.21, 3.314, 3.381], [3.313, 7.524, 0.748], [0.933, 1.958, 1.221], [8.945, 5.534, 1.396], [0.89, 3.825, 7.32], [0.819, 6.68, 6.637], [1.254, 8.701, 9.397], [6.717, 2.739, 2.368], [9.907, 10.274, 0.06], [4.069, 2.111, 6.556]]}}, "structure_relaxed_by_dft": {"cubic_cell_side_angstrom": 10.732, "positions_angstrom": {"O": [[0.077, 0.356, 4.175], [4.925, 9.006, 5.214], [3.298, 9.416, 0.372], [1.384, 3.691, 9.227], [0.501, 3.744, 1.526], [4.768, 10.407, 7.764], [0.185, 1.923, 7.497], [7.57, 9.914, 4.306], [2.461, 5.651, 7.202], [4.833, 7.365, 10.118], [7.348, 7.066, 4.321], [8.181, 3.88, 4.985], [8.19, 3.692, 1.419], [2.294, 3.176, 5.905], [5.771, 4.118, 3.346], [2.883, 0.663, 5.62], [7.814, 1.369, 10.292], [5.249, 6.632, 7.497], [9.694, 5.375, 3.288], [2.176, 1.367, 2.606], [6.108, 9.29, 2.202], [9.891, 9.897, 6.083], [8.508, 10.067, 1.432], [4.992, 3.925, 6.199], [4.983, 0.597, 10.596], [2.11, 6.663, 10.02], [8.462, 7.386, 8.9], [8.862, 3.422, 8.893], [7.184, 5.263, 9.529], [1.75, 10.454, 8.394], [4.37, 4.696, 8.988], [1.583, 5.989, 4.772], [1.626, 8.509, 3.197], [5.55, 1.099, 2.299], [10.685, 1.306, 10.292], [3.197, 4.341, 0.595], [1.288, 6.196, 1.722], [3.798, 9.982, 3.193], [0.257, 3.156, 4.14], [9.249, 10.234, 8.857], [2.676, 1.678, 0.105], [10.196, 5.13, 6.991], [5.663, 1.248, 5.365], [9.812, 8.344, 3.084], [6.098, 2.877, 8.729], [5.581, 3.415, 0.671], [3.404, 2.064, 8.332], [4.034, 6.804, 2.354], [9.87, 7.385, 5.645], [10.048, 5.549, 10.432], [0.539, 9.079, 0.288], [7.771, 7.039, 1.284], [8.094, 1.188, 6.782], [0.24, 7.885, 7.967], [8.108, 1.708, 3.526], [7.226, 8.919, 6.883], [2.975, 4.186, 3.495], [2.069, 8.601, 5.675], [6.613, 9.325, 9.964], [3.218, 8.436, 8.333], [7.492, 5.806, 6.773], [4.401, 6.545, 4.97]], "Sn": [[3.403, 8.048, 3.971], [3.577, 0.359, 1.484], [9.168, 8.692, 7.563], [8.884, 0.585, 4.976], [1.236, 4.966, 0.049], [0.977, 4.864, 3.21], [8.797, 5.743, 5.143], [5.644, 10.516, 3.9], [3.584, 6.478, 8.671], [4.659, 9.419, 9.566], [7.874, 8.447, 2.709], [9.122, 5.526, 8.656], [4.368, 4.789, 2.155], [6.793, 10.708, 0.689], [7.385, 3.343, 10.326], [1.545, 1.596, 9.021], [9.211, 1.465, 8.523], [0.235, 8.927, 4.622], [6.03, 4.733, 7.82], [1.582, 1.719, 4.509], [3.264, 4.94, 5.452], [6.156, 7.488, 5.921], [4.218, 2.922, 9.957], [2.969, 9.887, 6.921]], "Zn": [[6.474, 0.057, 6.94], [0.442, 7.932, 1.716], [6.429, 3.133, 5.001], [6.939, 7.346, 10.255], [9.181, 3.306, 3.307], [3.259, 7.487, 0.759], [0.911, 1.942, 1.194], [8.941, 5.543, 1.393], [0.897, 3.82, 7.26], [0.868, 6.69, 6.596], [1.269, 8.669, 9.356], [6.689, 2.723, 2.378], [9.827, 10.221, 0.047], [4.078, 2.077, 6.52]]}}, "run_times": ["melt and quench on the learned potential PET-MAD-S 1.6 (100 atoms): 3,950 s on 16 vCPUs (AMD EPYC).", "r²SCAN response to a field in our DFT code, 4 runs (100 atoms): 28 to 31 s each on one H100."]}